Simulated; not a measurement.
{"formula": "Cs2U(PO4)2", "space_group": "P-3m1", "property": "magnetic ground state among collinear orders", "method": {"name": "r²SCAN+U (U = 1 eV on uranium)", "program": "dft", "known_error": "On oxides and halides of Ce and uranium we have tested it on only two measured magnets, which are too few to give its error."}, "notes": ["The moments are spins alone, and a site's is that within a sphere whose radius is about 0.4 of its atom's shortest bond.", "The values with spin–orbit coupling rest on a further run, with no atom moved and the spins started along c. All the others leave it out. A small change in an actinide's spin doesn't show that the coupling matters little.", "The moments on uranium are the spins alone, without the orbital moment, which opposes the spin and is usually as large or larger. The real moments on uranium, and their order, may be quite different, or they may vanish.", "In our tests on UO₂, CeO₂ and CeF₃, the gap in r²SCAN+U was about 1 to 3 eV too narrow (against the measured gaps in Chen and Kaltsoyannis, J. Phys. Chem. C 126, 11426, 2022; Lukens et al., Chemical Science, 2023; and Itoh et al., Journal of Luminescence, 2009)."], "caution": "Some of these results are doubtful; see the notes after them.", "structure": {"cell": {"a": 5.689, "c": 9.5}, "sites": [["Cs", "2d", "1/3", "2/3", 0.3362], ["U", "1a", 0, 0, 0], ["P", "2d", "1/3", "2/3", 0.8054], ["O", "2d", "1/3", "2/3", 0.6466], ["O", "6i", 0.186, 0.814, 0.8629]], "relaxed_in": "r²SCAN+U (U = 1 eV on uranium)", "starting_structure": "a guess, made by putting other elements into another crystal's structure, and relaxing or resizing it with learned potentials"}, "values": {"magnetic_order": "ferromagnetic", "kind_of_order_is_decided_in_this_method": false, "net_moment_μB_per_formula_unit": 2.0, "magnetisation_T": 0.088, "site_moments_μB": {"U": 1.69}, "with_spin_orbit": {"sizes_of_spin_moments_μB": {"U": 1.59}, "net_spin_moment_μB_per_formula_unit": 1.89}, "without_it_on_the_same_k_points": {"sizes_of_spin_moments_μB": {"U": 1.69}, "net_spin_moment_μB_per_formula_unit": 2.0}, "list_of_orders": [{"order": "spins opposed in none of the U–U pairs at 5.66 Å, none at 5.70 Å and all at 9.50 Å", "energy_meV_per_magnetic_atom": 0.0}, {"order": "parallel spins", "energy_meV_per_magnetic_atom": 0}, {"order": "spins opposed in all of the U–U pairs at 5.66 Å, half at 5.70 Å and none at 9.50 Å", "energy_meV_per_magnetic_atom": 0.3}, {"order": "spins opposed in none of the U–U pairs at 5.66 Å, all at 5.70 Å and none at 9.50 Å", "energy_meV_per_magnetic_atom": 0.4}]}, "ground_state": {"method": "r²SCAN+U", "program": "dft", "energy_above_hull_meV_per_atom": 0}, "notes_on_the_results": {"notes": ["By their coarse meshes of k-points, the list's energies can be several meV off.", "The lowest orders that were compared lie within 1 meV per magnetic atom of each other, so in this method the crystal would order only below about 10 K, if at all, unless other pairs of spins couple more strongly.", "The magnetic order is undecided, since the lowest states are too close to rank with confidence. One of them has opposed spins and no net moment, and the values are for another.", "This is the lowest state found from seven collinear starts. The list's distances and energies, per U, are from rougher runs with fewer k-points, on the structure relaxed from parallel spins. With the full k-points, and relaxed only where that promised a gain, the best other state lies within 0.1 meV per U of it. In the rougher runs, an opposed order at +0.4 meV per U has a gap in r²SCAN+U that is 0.12 eV wider than parallel spins'. The list leaves out further states, from +0.4 up.", "An order of the f orbitals strains the crystal by up to 0.6% and shifts atoms by up to 0.02 Å, which is averaged out in the structure that is given.", "The electrons with a U may settle in several states, and this is the lowest that a search found in this cell. The orbitals with a U have less symmetry than the starting structure, and the atoms were free to follow. A run that starts from free atoms' orbitals, with high parallel spins, ends instead in a metal. That lies 37 meV per atom above the lowest state that a search of the orbitals finds, with both on a starting guess that a learned potential had relaxed and DFT hadn't."]}}